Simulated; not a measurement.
{"formula": "Na3Sm2TbTe6", "space_group": "C2/m", "property": "refractive index and optical absorption", "method": {"name": "r²SCAN+rVV10 by independent particles, moved to HSE06's gap, without excitons, local fields, phonons or spin–orbit coupling", "program": "our DFT code", "known_error": "We have no test with 4f electrons held in the core, and in our tests on 54 other crystals with direct gaps over 1.2 eV, it missed the refractive index measured below the gap by 3% on average."}, "notes": ["If p, d or f levels of Te form a band edge, spin–orbit coupling mixes them, which can brighten a weak or forbidden transition, though not one that parity forbids. The 4f electrons of Sm and Tb are held in the core, so every transition from or to them is missing, and the real crystal can absorb light below these onsets.", "The onsets share the error of HSE06's gap. In our tests on six semiconductors with 4f electrons in the core, HSE06's gap was narrower than the measured one, mostly an edge of absorption, by 0.35 eV on average and by up to 0.6.", "Coordinates of k are in the reciprocal axes of the conventional cell.", "The remaining notes are on the crystal's structure and ground state.", "Sm and Tb are calculated as trivalent, with their 4f electrons held in the core, so those moments and levels are left out. Their PAW files are pslibrary's, regenerated with an added f projector that was set by agreement with VASP.", "Sm's empty 4f level may really lie below the conduction band, and narrow the gap.", "The gap in r²SCAN+rVV10 is typically 20 to 30% too narrow, by our tests.", "With spin–orbit coupling a gap in r²SCAN+rVV10 is usually too narrow, so it needn't be nearer the real one than the gap without.", "The ground state's values with spin–orbit coupling are our DFT code's without it, plus the changes that VASP finds in r²SCAN, since our DFT code can't add it with our PAW files that hold 4f electrons in the core."], "caution": "Some of these results are doubtful; see the notes after them.", "structure": {"cell": {"a": 7.696, "b": 13.33, "c": 7.862, "beta": 109.04}, "sites": [["Na", "2a", 0, 0, 0], ["Na", "4g", 0, 0.3322, 0], ["Sm", "4h", 0, 0.1665, 0.5], ["Tb", "2d", 0, 0.5, 0.5], ["Te", "4i", 0.25, 0, 0.7389], ["Te", "8j", 0.2444, 0.3351, 0.7388]], "relaxed_in": "r²SCAN+rVV10", "starting_structure": "a calculated one from the Alexandria database"}, "values": {"refractive_index_at_long_wavelengths": 2.64, "electronic_permittivity": 6.96, "refractive_index_at_589_nm": 3.01, "refractive_index_at_589_nm_by_polarisation": {"perpendicular to the ab plane": 2.78, "along b": 3.11, "along a": 3.11}, "birefringence_at_long_wavelengths": 0.177, "birefringence_at_589_nm": 0.33, "abbe_number": null, "onset_of_direct_absorption_at_1_per_μm_eV": 2.77, "onset_above_band_gap_eV": 1.04, "onset_of_direct_absorption_at_10_per_μm_eV": 2.83, "direct_absorption_at_589_nm_per_μm": 0, "efficiency_of_an_ideal_solar_cell_0.5_μm_thick_by_direct_absorption_percent": 4.5}, "ground_state": {"method": "r²SCAN+rVV10", "program": "our DFT code", "energy_above_hull_meV_per_atom": 0, "magnetic_order_without_4f_moments": "none"}, "notes_on_the_results": {"notes": ["Every transition is moved up by 0.37 eV, which makes the least direct gap 2.34 eV, as in HSE06. The band gap in HSE06 is 1.72 eV, and without phonons nothing is absorbed between the two.", "The transition across r²SCAN+rVV10's least direct gap, at a point near k = (0, 0.79, 0), is forbidden or nearly so: its Kane energy 2|p|²/m is under 0.01 eV. The first transition at that point whose mean Kane energy is 1 eV or more lies 0.65 eV higher.", "Direct absorption that is under 1 per μm, but can still matter in a thick piece, begins at the least direct gap of 2.34 eV.", "The polarisations' onsets lie close together: their spread, from where one reaches 1 per μm to where all do, is 0.08 eV.", "Up to 9 eV, the mean ε₂, smoothed by 0.1 eV, has peaks of 15 at 3.1 eV and 11 at 5.3 eV.", "The mean index rises by 0.5024 from 656 to 486 nm, for an Abbe number of 4.0, which doesn't count, since the crystal absorbs at or near those wavelengths.", "Sunlight (AM1.5G) offers 21.8 mA/cm² above the band gap of 1.72 eV, of which a film 500 nm thick on a mirror, with no reflection at its front, absorbs 3.5 by direct transitions. With only the radiative loss of a perfect absorber with that gap, a film's efficiency would be 4.5%. With so indirect a gap a real film also absorbs with a phonon's help, as silicon does, and could be far more efficient.", "Spin–orbit coupling, which is left out, narrows the least direct gap by an estimated 0.13 eV, and may move the onsets by as much. A solar cell's efficiency could be far from this one.", "The remaining notes are on the crystal's structure and ground state.", "The ground state's band edges weren't searched for again with spin–orbit coupling, so its gap with that may be too wide."]}, "run_times": {"this_property": ["Our DFT code, HSE06 single point with band energies (12 atoms, 36 k-points, bands at 4 k-points): 9.6 min on 16 vCPUs (AMD EPYC).", "Our DFT code, r²SCAN+rVV10 single point with independent-particle optics (12 atoms, 45 k-points, 160 bands, k·p interpolation between the k-points): 2.1 min on 4 vCPUs (Intel Xeon).", "Our DFT code, r²SCAN+rVV10 single point with independent-particle optics (12 atoms, 45 k-points, 1 k-point for the optics, 39 empty bands): 71 s on 4 vCPUs (Intel Xeon).", "Together these used 2.8 vCPU-hours."]}}